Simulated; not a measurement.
{"formula": "SrPdCd2", "space_group": "Cmcm", "property": "electric field gradients and quadrupole couplings", "method": {"name": "r²SCAN", "program": "our DFT code", "known_error": "In our tests on 74 crystals, 83 quadrupole couplings of various elements lay typically 10% from the measured ones, and within 25% four times in five, though small ones can be far off."}, "notes": ["The gradients are for atoms at rest. Vzz is the tensor's principal value of largest size. A coupling is the size of eQVzz/h, for the isotope's tabulated quadrupole moment Q (Stone, IAEA, INDC(NDS)-0833, 2021).", "The gradient at Pd is what is left of large parts that cancel. In our repeats of gradients over 0.3 × 10²¹ V/m² that passed our other checks, our DFT code's and VASP's sizes differed by over a quarter at 3 of 36 sites of Pd and 12 of 55 of Pt."], "caution": "Some of these results are doubtful; see the notes after them.", "structure": {"cell": {"a": 4.451, "b": 10.663, "c": 8.113}, "sites": [["Sr", "4c", 0, 0.062, 0.25], ["Pd", "4c", 0, 0.7776, 0.25], ["Cd", "8f", 0, 0.3499, 0.0562]], "relaxed_in": "r²SCAN", "starting_structure": "a calculated one from the Materials Project"}, "values": {"sites": {"Sr": {"Vzz_1e21_V_per_m2": 4.53, "asymmetry": 0.63, "isotope": "87Sr", "quadrupole_coupling_size_MHz": 33.4, "highest_NQR_line_MHz": 5.39}, "Pd": {"Vzz_1e21_V_per_m2": 7.35, "asymmetry": 0.37, "Vzz_axis": "along b (towards a neighbouring Sr)", "isotope": "105Pd", "quadrupole_coupling_size_MHz": 117, "highest_NQR_line_MHz": 34.3}, "Cd": {"Vzz_1e21_V_per_m2": -3.91, "asymmetry": 0.59}}}, "ground_state": {"method": "r²SCAN", "program": "our DFT code", "energy_above_hull_meV_per_atom": 0, "magnetic_order": "none"}, "notes_on_the_results": {"notes": ["By Löwdin's projections, Pd's d orbitals hold 9.59 electrons, and dxy + dx²−y² − (dxz + dyz)/2 − dz² is 0.00, with z along the axis of Vzz. These counts move charge from anions to cations, so they compare only between sites with like neighbours, and to about 0.03 electron. A positive imbalance makes Vzz more positive, but uneven p orbitals, which aren't counted, often outweigh it.", "At Sr and Cd, a coarser mesh of k-points may change the gradient by up to a quarter, or by 0.04 × 10²¹ V/m² where it is small.", "The remaining notes are on the crystal's structure and ground state.", "Learned potentials relaxed some other structures of this formula and put them higher, and DFT didn't calculate them, so one may still be lower."]}, "run_times": {"this_property": ["Our DFT code, r²SCAN single point with electric field gradients, 2 runs (8 atoms): 13 s (1,024 k-points) and 19 s (2,000 k-points) on 16 vCPUs (AMD EPYC).", "Our DFT code, r²SCAN single point (8 atoms, 480 k-points): 31 s on 4 vCPUs (AMD EPYC).", "Together these used 11 vCPU-minutes."]}}